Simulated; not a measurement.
{"formula": "WSeS", "space_group": "P-3m1", "property": "self-trapping of a carrier as a small polaron", "of": {"carrier": "hole"}, "method": {"name": "r²SCAN+rVV10 supercell at one k-point, searched from several distortions in PBEsol, with the carrier's self-interaction avoided by taking its energy from an orbital of the distorted, neutral cell and its forces from a run with a twentieth of it", "program": "VASP 6.6.1, with our DFT code for the permittivities", "known_error": "In 34 cases in oxides and halides, of which only three were free holes, it agreed with measurement on whether a carrier traps itself."}, "notes": ["A starting distortion around a single atom was calculated for W, S and Se.", "The values leave out spin–orbit coupling."], "caution": "The crystal's structure or ground state is in some doubt; see the notes after the results.", "values": {"trapping_energy_eV": 0.0}, "structure": {"cell": {"a": 3.234, "c": 12.83}, "sites": [["W", "2d", "1/3", "2/3", 0.2402], ["Se", "2d", "1/3", "2/3", 0.6274], ["S", "2d", "1/3", "2/3", 0.879]], "relaxed_in": "r²SCAN+rVV10", "starting_structure": "a calculated one from the Materials Project"}, "ground_state": {"method": "r²SCAN+rVV10", "program": "our DFT code", "energy_above_hull_meV_per_atom": 11, "magnetic_order": "none"}, "notes_on_the_results": {"notes": ["The supercell has 54 atoms, and its images lie 9.7 Å apart. In that cell, at one mean-value k-point, away from Γ, VASP relaxed six starting distortions with PBEsol, in which none bound the hole, and then the likeliest of them with r²SCAN+rVV10. In r²SCAN+rVV10, at that k-point, the undistorted cell's highest filled orbital is 69% on W and 29% on S, counting only what lies within spheres about the atoms.", "No self-trapped hole was found. From the likeliest starting structure it spread too far to count as localised in both functionals, even when the forces that it exerts on the atoms were artificially increased. So the trapping energy is given as 0. A large polaron, wider than the cell, isn't ruled out.", "The remaining notes are on the crystal's structure and ground state.", "Only estimates put some other structures of this formula higher, so one may still be lower. They rest on stored DFT results in VASP's r²SCAN+rVV10, shifted by a fit to the scale of our DFT code's r²SCAN+rVV10. Only the shift depends on structures that a learned potential relaxed.", "At its size, the gap in r²SCAN+rVV10 is typically 20 to 40% too narrow, by our tests, and can be under half the real one."]}, "run_times": {"this_property": ["Our DFT code, r²SCAN single point, 2 runs (6 atoms): 6 s (98 k-points) and 8 s (432 k-points) on 4 vCPUs (AMD EPYC).", "Our DFT code, r²SCAN single point with band energies, 3 runs (6 atoms, 98 k-points): from 6 s (bands at 11 k-points) to 11 s (bands at 96 k-points) on 4 vCPUs (AMD EPYC), summing to 25 s.", "Our DFT code, r²SCAN DFPT Γ-point phonons, permittivity and Born charges with their ground state (6 atoms, 225 k-points, further k-points of its own for the field's response): 32 s on 4 vCPUs (AMD EPYC 9R45)."]}}